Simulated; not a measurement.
{"formula": "CaTe2", "space_group": "Pa-3", "property": "point defect", "of": {"defect": "F on Te's site"}, "method": {"name": "DD-RSH-CAM supercell at one k-point, with the atoms held where r²SCAN+rVV10 left them after a search in PBEsol, and corrected for its size", "program": "VASP 6.6.1, with our DFT code for the band gap and the permittivities, and pydefect 0.10.1 for the correction", "known_error": "Seventeen donors' levels were 0.19 eV from measured ones on average, but the six deeper than 0.1 eV were 0.4 off and the worst 1.7."}, "notes": ["Charges from +1 to −1 were calculated, in a supercell of 48 atoms whose images lie 13.0 Å apart. There, at one mean-value k-point, away from Γ, VASP relaxed twelve defect structures with PBEsol, and then, with r²SCAN+rVV10, the best at each charge that the defect held. A relaxation stops, often at its first step in the second functional, once it is predicted to gain under 4 meV more in the first or 8 meV in the second, and that gain is counted. One that runs out of steps may have up to 50 meV left. The size correction (after Kumagai and Oba) uses a static permittivity of 8.9.", "Only the nearest neighbours are listed, so longer bonds may be left out.", "The remaining notes are on the crystal's structure and ground state.", "The gap in r²SCAN+rVV10 is typically 20 to 30% too narrow, by our tests.", "With spin–orbit coupling a gap in r²SCAN+rVV10 is usually too narrow, so it needn't be nearer the real one than the gap without."], "structure": {"cell": {"a": 7.522}, "sites": [["Ca", "4a", 0, 0, 0], ["Te", "8c", 0.3937, 0.3937, 0.3937]], "relaxed_in": "r²SCAN+rVV10", "starting_structure": "a guess, made by putting other elements into another crystal's structure, and relaxing or resizing it with learned potentials"}, "values": {"host_band_gap_eV": 2.96, "stable_charges": [1, -1], "transition_levels": [{"charges": "+1/-1", "above_valence_band_eV": 0.93, "below_conduction_band_eV": 2.04}]}, "ground_state": {"method": "r²SCAN+rVV10", "program": "our DFT code", "energy_above_hull_meV_per_atom": 86, "magnetic_order": "none"}, "notes_on_the_results": {"notes": ["VASP then ran DD-RSH-CAM on three of the defect's structures and on the perfect cell, with the atoms held. Those are the states that were stable in r²SCAN or might become so, and the hybrid hasn't tested any other charge. The valence-band top is the perfect cell's highest level, moved by r²SCAN's step from its k-point to the true top, and the gap of 3.0 eV is DD-RSH-CAM's by our DFT code. These values leave out spin–orbit coupling, which narrows the ground state's gap by 0.12 eV. DD-RSH-CAM's share of exact exchange falls from 100% at short range to 16% at long range, which is the inverse of the crystal's electronic permittivity, and is half way between at 0.4 Å.", "As the Fermi level rises through the gap, the defect's charge goes from +1 to −1. (+1/−1) lies 0.93 eV above the valence-band top and 2.04 eV below the conduction-band bottom. It takes more than one electron at once (negative U), and there the charge 0 lies 0.21 eV higher.", "Counting from the valence-band top, the study from r²SCAN+rVV10's energies, in HSE06's gap of 2.6 eV, has (+1/−1) at 0.56 eV. That puts (+1/−1) 2.03 eV below HSE06's conduction-band bottom.", "At a charge of +1, it has 2 Ca at 2.16 Å, where Te had 1 Te at 2.77 Å and 3 Ca at 3.17 Å (of which 1 Ca is now 4.41 Å away and 1 Te is now 3.62 Å away), and lies 0.9 Å off the site, and one Te atom has moved 1.1 Å towards the defect's site. At a charge of −1, it has 3 Ca at 2.32 Å, where Te had 1 Te at 2.77 Å and 3 Ca at 3.17 Å (of which 1 Te is now 3.24 Å away), and lies 1.0 Å off the site, and 3 Ca atoms have moved 0.8 Å towards the defect's site.", "The remaining notes are on the crystal's structure and ground state.", "Another structure of this formula, one built by analogy with a form of BaTe₂, in space group I4/mcm, lies 40 meV per atom below the crystal."]}, "run_times": {"this_property": ["Our DFT code, r²SCAN DFPT permittivity and Born charges with their ground state (12 atoms, 32 k-points, further k-points of its own for the field's response): 12 s on 16 vCPUs (Intel Xeon).", "Our DFT code, RPA@r²SCAN dielectric matrix at one q-point with its ground state (12 atoms, 1 k-point, 1,776 empty bands, 150 eV screening cutoff): 50 s on 16 vCPUs (Intel Xeon).", "Our DFT code, DD-RSH-CAM single point (12 atoms, 3×3×3 k-mesh): 70 s on 16 vCPUs (Intel Xeon).", "Our DFT code, DD-RSH-CAM's screened stand-in single point with band energies (12 atoms, 3×3×3 k-mesh, bands at 3 k-points): 2.5 min on 16 vCPUs (Intel Xeon).", "Our DFT code, r²SCAN single point, 2 runs (12 atoms): 3 s (3×3×3 k-mesh) and 4 s (5×5×5 k-mesh) on 4 vCPUs (AMD EPYC).", "Our DFT code, r²SCAN single point with band energies, 4 runs (12 atoms): from 5 s (3×3×3 k-mesh, bands at 17 k-points) to 7 s (54 k-points, bands at 4 k-points) on 4 vCPUs, summing to 25 s.", "Our DFT code, HSE06 single point with band energies (12 atoms, 3×3×3 k-mesh, bands at 3 k-points): 71 s on 16 vCPUs (Intel Xeon).", "Our DFT code, r²SCAN DFPT Γ-point phonons, permittivity and Born charges with their ground state (12 atoms, 32 k-points, further k-points of its own for the field's response): 58 s on 16 vCPUs (Intel Xeon).", "pydefect, finite-size charge corrections, 12 runs: 1 to 2 s each on 4 vCPUs (AMD EPYC), summing to 20 s.", "Its runs, timed or not, include those on the perfect crystal, and the semilocal search for the defect's structures."]}}